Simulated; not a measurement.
{"formula": "LiBaPO4", "space_group": "P31c", "property": "effective masses", "method": {"name": "r²SCAN without spin–orbit coupling or phonons, as the bare bands' conductivity masses, averaged over each edge's carriers at 300 K", "program": "The DFT code and BoltzTraP2 26.3.1", "known_error": "In our tests against HSE06 with spin–orbit coupling, r²SCAN's mean masses were 8% off for the electrons of 12 semiconductors and 13% off for the holes of nine, which were mostly too light."}, "notes": ["A carrier's mass is the harmonic mean over directions.", "The distance to the next band is the least at one k-point, among the states within 0.1 eV of the edge.", "The remaining notes are on the crystal's structure and ground state.", "The gap in r²SCAN is typically 20 to 30% too narrow, by our tests."], "values": {"electron_mass_mₑ": 0.59, "electron_masses_by_direction_mₑ": {"in the ab plane": 0.55, "along c": 0.69}, "electron_density_of_states_mass_mₑ": 0.58, "effective_density_of_conduction_states_at_300_K_per_cm3": 1.1e+19, "conduction_bottom_at": "Γ", "distance_to_the_next_conduction_band_eV": 1.0, "hole_mass_mₑ": 2.8, "hole_masses_by_direction_mₑ": {"in the ab plane": 4.5, "along c": 1.6}, "hole_density_of_states_mass_mₑ": 4.6, "effective_density_of_valence_states_at_300_K_per_cm3": 2.5e+20, "valence_top_at": "Γ", "distance_to_the_next_valence_band_eV": 0.0}, "structure": {"cell": {"a": 5.116, "c": 8.692}, "sites": [["Li", "2b", "1/3", "2/3", 0], ["Ba", "2a", 0, 0, 0.1923], ["P", "2b", "1/3", "2/3", 0.3956], ["O", "2b", "1/3", "2/3", 0.2175], ["O", "6c", 0.0519, 0.3757, 0.4505]], "relaxed_in": "r²SCAN", "starting_structure": "a calculated one from the Open Quantum Materials Database"}, "ground_state": {"method": "r²SCAN", "program": "dft", "energy_above_hull_meV_per_atom": 7, "magnetic_order": "none"}, "notes_on_the_results": {"notes": ["Two bands meet at the valence top.", "The remaining notes are on the crystal's structure and ground state.", "The crystal's relaxation began in space group Cc with 14 atoms in the primitive cell, and ended within 0.03 Å of the higher symmetry of space group P31c."]}, "run_times": {"this_property": ["r²SCAN single point with band energies, 5 runs (14 atoms, 48 k-points): from 8 s (bands at 78 k-points) to 22 s (bands at 278 k-points) on 16 vCPUs (AMD EPYC), summing to 80 s.", "BoltzTraP2, band interpolation and Boltzmann transport (14 atoms, 7 bands, 593 irreducible k-points): 10 s on 4 vCPUs (AMD EPYC).", "Together these used 22 vCPU-minutes."]}}